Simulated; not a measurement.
{"formula": "Ca5Al3", "space_group": "I4/mcm", "property": "magnetic moments under pressure", "method": {"name": "r²SCAN, from cells of slightly less and more volume with the shape and atoms relaxed, at 0 K", "program": "dft", "known_error": "In our tests of r²SCAN on three strongly magnetic metals, the net moment's fall with pressure was within 12% of the measured one in two of them, but three times too small in YFe₂, and in 29 crystals whose d ln m/d ln V was 1 or more, another meta-GGA found no magnetic order in half, and typically differed by a factor of two in the rest."}, "caution": "The crystal's structure or ground state is in some doubt; see the notes after the results.", "structure": {"cell": {"a": 8.161, "c": 14.972}, "sites": [["Ca", "4c", 0, 0, 0], ["Ca", "16l", 0.1768, 0.6768, 0.1442], ["Al", "4a", 0, 0, 0.25], ["Al", "8h", 0.3897, 0.8897, 0]], "relaxed_in": "r²SCAN", "starting_structure": "a guess, made by putting other elements into another crystal's structure, and relaxing or resizing it with learned potentials"}, "values": {"log_moment_slope_with_log_volume": 0.44, "hydrostatic_bulk_modulus_GPa": 30.1}, "ground_state": {"method": "r²SCAN", "program": "dft", "energy_above_hull_meV_per_atom": 33, "magnetic_order": "ferromagnetic", "kind_of_order_is_decided_in_this_method": false}, "notes_on_the_results": {"notes": ["With 2% less and more volume (steps of 0.02 in ln V), and the shape and atoms relaxed, in the same magnetic order, the pressure changes by +0.62 and −0.58 GPa, which is a bulk modulus of 30.1 GPa. Each 1% of volume changes a by 0.28% and c by 0.44%.", "The integral of the spin density's size, which is 0.06 μB per atom, changes by −0.74% when squeezed and by +1.00% when stretched, so d ln m/d ln V is 0.44. The net moment changes by −0.011 and +0.009 μB per formula unit.", "The remaining notes are on the crystal's structure and ground state.", "The magnetic order is undecided, since no order with opposed spins was tried. DFT often gives a metal weak moments that the real one lacks, so this one's may not be real."]}, "run_times": {"this_property": ["r²SCAN relaxation in a fixed cell, 5 runs (16 atoms, 200 k-points, spin-polarised): from 40 s (1 step) to 60 s (2 steps) on 16 vCPUs, summing to 4.0 min."]}}